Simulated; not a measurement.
{"formula": "WCo7", "space_group": "P-6m2", "property": "orbital make-up of the electronic states", "method": {"name": "r²SCAN, with Löwdin's projections of the states", "program": "our DFT code", "known_error": "In our tests on 61 crystals, our DFT code and VASP agreed within 0.05 eV on a centre and 1 point on a share nine times in ten, but another choice of orbitals often changes a share by 10 to 60% of itself, and typically moves a centre by 0.1 eV, or by 0.3 for an early metal's d and 0.7 for a metal's p."}, "notes": ["Our DFT code projects the states on free atoms' orbitals, made orthogonal by Löwdin's method, and our own script averages over energy, so counts and shares are approximate.", "A shell's centre is the mean energy of the middle 80% of its filled states, over all its element's atoms, and its marks are the means around their 10% and 90% points. Its count includes its share of the bonds, so a formally empty shell has one too.", "Energies are from the Fermi level, and states are counted down to −12 eV, or −17 for W 5d. A shell may have gaps between its marks, so its centre is a mean and needn't be a level. Weight in a distant band can pull a mark far out, and the centre too.", "Densities of states are of both spins, and are converged to about 5%, except beside narrow peaks and in dips. Those at the Fermi level are averaged over about 0.1 eV, so beside a steep edge they take in its tail.", "The rest of the states lies in shells that aren't named, such as most elements' outer s, or in no orbital, as between the atoms. Most metals' empty p shells aren't projected on, so their neighbours' counts and shares take in part of that weight.", "These states are calculated without spin–orbit coupling, which would split W 5d.", "The remaining notes are on the crystal's structure and ground state.", "r²SCAN puts the magnetic metals Cr, Fe and Co too low in energy beside many of their compounds, so one that has been made can seem unstable, most of all where that element is among its competing phases.", "r²SCAN can give a metal moments that are too large, or that the real one lacks, and can choose the wrong order."], "structure": {"cell": {"a": 5.03, "c": 4.048}, "sites": [["W", "1a", 0, 0, 0], ["Co", "1d", "1/3", "2/3", 0.5], ["Co", "3j", 0.4991, 0.5009, 0], ["Co", "3k", 0.8277, 0.1723, 0.5]], "relaxed_in": "r²SCAN", "starting_structure": "an ordered model of a disordered alloy, made by putting other elements into a structure from the Materials Project or the Crystallography Open Database and relaxing it with the learned potential PET-OMat"}, "values": {"filled_shells": {"W 5d": {"electrons_per_atom": 5.1, "centre_eV": -3.75, "lower_mark_eV": -5.6, "upper_mark_eV": -1.1}, "Co 3d": {"electrons_per_atom": 7.8, "centre_eV": -2.48, "lower_mark_eV": -4.7, "upper_mark_eV": -0.7}}, "states_at_the_fermi_level_per_eV_per_atom": 0.96, "mean_states_per_eV_per_atom_in_ranges_from_the_fermi_level": {"−1.5 to 0 eV": 1.49, "−0.3 to 0 eV": 0.87, "0 to 0.3 eV": 0.96, "0 to 1.5 eV": 1.02}, "shares_at_the_fermi_level_percent": {"Co 3d": 83, "W 5d": 8, "the rest": 9}, "states_at_the_fermi_level_per_eV_per_atom_of_its_element": {"W 5d": 0.62, "Co 3d": 0.91}}, "ground_state": {"method": "r²SCAN", "program": "our DFT code", "energy_above_hull_meV_per_atom": 161, "magnetic_order": "ferromagnetic"}, "notes_on_the_results": {"notes": ["Within 1.5 eV of the Fermi level the density of states, per eV and atom and averaged over about 0.1 eV, is highest (2.18) at −1.25 eV. Within 1.5 eV of the Fermi level it is lowest (0.58) at +0.35 eV."]}, "run_times": {"this_property": ["Our DFT code, r²SCAN single point with density of states (8 atoms, 576 k-points, 3,600-point k-mesh for the density of states, spin-polarised): 44 s on 16 vCPUs (Intel Xeon)."]}}